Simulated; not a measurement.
{"formula": "PtO2", "space_group": "Pnnm", "property": "point defect", "of": {"defect": "interstitial H"}, "method": {"name": "HSE06 supercell at one k-point, with the atoms held where r²SCAN left them after a search in PBEsol, and corrected for its size", "program": "VASP 6.6.1, with our DFT code for the band gap and the permittivities, and pydefect 0.10.1 for the correction", "known_error": "Hydrogen's levels were 0.09 eV from measured ones on average in eight semiconductors."}, "notes": ["Charges from +1 to −1 were calculated, in a supercell of 78 atoms whose images lie 9.6 Å apart. There, at one mean-value k-point, away from Γ, VASP relaxed 13 defect structures with PBEsol, and then, with r²SCAN, the best at each charge that the defect held. A relaxation stops, often at its first step in the second functional, once it is predicted to gain under 4 meV more in the first or 8 meV in the second, and that gain is counted. One that runs out of steps may have up to 50 meV left. The size correction (after Kumagai and Oba) uses a static permittivity of 14.7 to 15.2 by axis.", "Only the nearest neighbours are listed, so longer bonds may be left out.", "The remaining notes are on the crystal's structure and ground state.", "The measured crystal that matches it was made under high pressure, and may be only metastable at normal pressure."], "caution": "Some of these results are doubtful; see the notes after them.", "structure": {"cell": {"a": 4.53, "b": 4.51, "c": 3.147}, "sites": [["Pt", "2a", 0, 0, 0], ["O", "4g", 0.2621, 0.3578, 0]], "relaxed_in": "r²SCAN", "starting_structure": "a measured one from the Crystallography Open Database"}, "values": {"host_band_gap_eV": 2.04, "stable_charges": [1, 0], "further_charges_may_be_stable": true, "transition_levels": [{"charges": "+1/0", "above_valence_band_eV": null, "below_conduction_band_eV": null}]}, "ground_state": {"method": "r²SCAN", "program": "our DFT code", "energy_above_hull_meV_per_atom": 0, "magnetic_order": "none"}, "notes_on_the_results": {"notes": ["VASP then ran HSE06 on two of the defect's structures and on the perfect cell, with the atoms held. Those are the states that were stable in r²SCAN or might become so, and the hybrid hasn't tested any other charge. The valence-band top is the perfect cell's highest level, moved by r²SCAN's step from its k-point to the true top, and the gap of 2.0 eV is HSE06's by our DFT code. These values leave out spin–orbit coupling, which hardly changes the ground state's gap.", "As the Fermi level rises through the gap, the defect's charge goes from +1 to 0. (+1/0) isn't settled: at a charge of 0, no state was found that holds its electron, but with a calculated band mass of 2.8 free-electron masses that would be bound too tightly for a hydrogen-like model. It isn't known whether the defect can turn negative.", "Counting from the valence-band top, the study from r²SCAN's energies, in the same gap, has (+1/0) not settled.", "At a charge of +1, it has 2 O at 1.20 to 1.24 Å.", "In HSE06 some of the charge is in a band at a charge of 0, so that state is left out.", "These further numbers aren't settled. A state at a charge of 0 isn't counted, since some of the charge is in a band. If it is counted, then by HSE06's own states, at +1 and 0, (+1/0) lies 0.19 eV below the conduction-band bottom. The energy of so spread an electron depends on the cell. At its one k-point, the perfect crystal's lowest empty level lies 0.13 eV above the conduction-band bottom, and the electron gains up to 0.16 eV by exchange with itself.", "The remaining notes are on the crystal's structure and ground state.", "In our tests on compounds of Rh, Ir, Pd, Pt or Au with oxygen or a halogen, so narrow a gap in r²SCAN was typically 45 to 65% narrower than HSE06's, which may itself be too wide."]}, "run_times": {"this_property": ["Our DFT code, r²SCAN single point (6 atoms, 175 k-points): 6 s on 4 vCPUs (AMD EPYC).", "Our DFT code, HSE06 single point with band energies (6 atoms, 250 k-points, bands at 10 k-points): 53 s on 16 vCPUs (AMD EPYC).", "Our DFT code, r²SCAN single point with band energies (6 atoms, 441 k-points, bands at 4 k-points): 6 s on 4 vCPUs (AMD EPYC).", "Our DFT code, r²SCAN DFPT Γ-point phonons, permittivity and Born charges with their ground state (6 atoms, 350 k-points, further k-points of its own for the field's response): 16 s on 16 vCPUs (AMD EPYC).", "pydefect, finite-size charge corrections, 14 runs: 2 to 3 s each on 4 vCPUs, summing to 38 s.", "Its runs, timed or not, include those on the perfect crystal, and the semilocal search for the defect's structures."]}}